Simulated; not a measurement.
{"film": "amorphous InGaZnO₄", "defect": "one H in an oxygen vacancy", "method": "Plane-wave PAW DFT in VASP 6.6.1, with the potentials In_d, Ga_d_GW, Zn, O and H, at 450 eV, in a periodic amorphous cell of about 72 metal atoms, made self-consistent at the one k-point (¼, ¼, ¼). Each run begins with a rough one in PBEsol, which in a charged cell gives a BRMIX warning, as it starts from neutral atoms. Every run is a single point at a structure that r²SCAN relaxed in our DFT code, in a cell that a learned potential had quenched. A defect's structure is a minimum from a search about one site. It needn't be the lowest there, nor its charge the stable one. The cell has one defect for about 100 O, and a uniform background cancels any charge. Its O are matched to the perfect film's by the least movement, which also names any vacant site, and a distance from the defect is from the nearest of that site and its H. r²SCAN and LAK are meta-GGAs, and HSE06 is a screened hybrid. A hyperfine coupling, as ESR or ENDOR sees it, is between the cell's one unpaired electron and a nucleus, with the atoms at rest, scalar relativity and no spin–orbit coupling. It has an isotropic (Fermi contact) part and a dipolar one, and its principal values include both. The core's polarisation is included for O, and left out for the metals. The nuclear g-factors are 5.586 for ¹H, −0.758 for ¹⁷O, 1.231 for ¹¹⁵In, 1.344 for ⁶⁹Ga and 0.350 for ⁶⁷Zn, from PySCF's table. An atom's spin is that within its own sphere, so the atoms' spins add up to less than one, and H's small sphere holds only about 37% of a neutral H atom's. The spread is the share of the atoms over which the spin lies, by the participation ratio of their spins' sizes. The pattern's standard deviation is that in field of all the ESR lines together, resolved splittings included, from the couplings of all the cell's In, Ga and H, taken as those isotopes, over all directions, at a g of 2 and in a much greater field. It isn't one line's width, and where one nucleus gives most of it, ESR may see separate lines. In, Ga and Zn count as bonded to O within 2.65, 2.35 and 2.5 Å, and to H within 2.45, 2.2 and 2.25, and H to O within 1.3.", "film's_making": "The film is modelled by 8 cubic, periodic and stoichiometric cells of 168 atoms, with no surface and no hydrogen of their own. A learned potential cooled each from a melt, at 10 K/ps from 1,900 to 700 K, at no pressure. r²SCAN relaxed the cells to zero pressure, though a cube keeps a shear stress of about 1 GPa, and aged them: it put a vacancy (neutral, and +2) or a proton at each O, or a hydride beside each metal atom, relaxed, undid that and relaxed again, and kept any form that was over 0.04 eV lower with no O–O or metal–metal bond. A wider search can still find lower ones. A sputtered or ALD film isn't made so, and its structure may differ.", "known_errors": "Such a form is almost never the stable one, and many sites have none. Of about 2,100, 99% lay over the mean of the two neighbouring charges in HSE06, and a neutral H atom by 1.7 to 3.2 eV. In eight small radicals in r²SCAN, each element's largest principal values were on average within 3% of those of PySCF with all electrons. In another, whose spin lies in a p orbital of O, r²SCAN's isotropic part there was 50% too large, and HSE06's 4%. At a Zn with spin in its d shell, the core's term that is left out can exceed the isotropic coupling. In six defects' cells in r²SCAN, four k-points moved the largest isotropic coupling by at most 3%, though in three the gap closed, so a larger cell, which wasn't tried, might not hold the electron so. LAK's and HSE06's values are at r²SCAN's structure, and would differ at their own. No second code has repeated a film.", "lab_check": "Against the largest principal values at ten nuclei, of interstitial Zn in ZnSe, H in CaF₂, muonium in MgO and the radicals ZnH, GaO and InO, HSE06's median miss was 5%, with eight within 30%, which passes our bars of 15% and three quarters. r²SCAN's was 5%, and LAK's 6%. But the only Ga and In among them, in GaO and InO, were 46 and 68% too small in HSE06, 30 and 44% in r²SCAN, and 10 and 12% in LAK. We found no measured coupling of a vacancy, or in a film.", "series": "Hyperfine couplings: single H atoms in oxygen vacancies in amorphous InGaZnO₄", "cell": {"name": "cell 4, site 73", "atoms_with_no_defect": "In24 Ga24 Zn24 O96", "side_Å": 12.96, "film's_density_g/cm³": 5.84}, "charge": "0", "hydrogen_is": "H on metal", "metals_about_the_vacant_site_in_the_perfect_film": "In2Ga", "atoms_within_4_Å_of_the_defect_or_described_below,_by_their_numbers_in_this_cell,_xyz_in_Å": "the vacant site: 0.78 -0.42 0.66; H 167: 0.00 0.00 0.00; Ga 40: 0.09 -0.13 -1.56; O 163: 2.06 0.39 1.54; Ga 42: 0.55 1.49 1.61; O 143: -1.30 1.69 1.24; In 5: 3.01 0.15 -0.26; O 92: -1.73 -1.86 0.84; In 4: -0.10 -2.87 1.49; O 152: 0.32 1.55 -2.26; O 74: 1.88 -0.77 -1.89; O 149: -0.72 -1.56 -2.34; In 3: -0.87 2.66 -0.81; In 19: -2.52 -0.06 1.56; O 151: -2.95 0.13 -0.56; O 76: 0.93 2.86 0.45; O 122: 0.59 1.31 3.44; O 78: 1.98 -3.26 1.83; In 22: -2.50 -1.79 -1.21; O 79: 0.63 -3.58 -0.54; O 111: 4.01 -1.55 0.27; In 7: 2.38 0.27 3.75; O 110: 0.09 -2.70 3.54; In 13: 1.08 -2.77 -2.48; Ga 26: 3.69 -3.11 1.14; Zn 60: -1.20 -3.43 -5.43; O 142: 0.50 -3.70 -4.43", "about_this_form": ["In r²SCAN this form's highest filled level lies over the conduction edge or within 0.3 eV of it, so in a larger cell the band may take its electrons."], "electrons": "one more than O²⁻, OH⁻, H⁻ and H₂ need", "spin's_spread": {"r²SCAN": 0.034, "LAK": 0.032, "HSE06": 0.024}, "atom_with_the_most_spin_in_its_sphere": {"r²SCAN": "In 13", "LAK": "In 13", "HSE06": "In 13"}, "nuclei,_which_are_any_H_and_the_atoms_with_the_most_spin_or_contact_density": [{"nucleus": "¹H of atom 167", "neighbours_(and_how_many_O_each_metal_has)": "Ga at 1.57 Å (3 O); nearest O at 2.46 and 2.60 Å", "spin_in_s,_p_and_d": {"r²SCAN": "0.005 0.000 0.000", "LAK": "0.004 0.000 0.000", "HSE06": "0.004 0.000 0.000"}, "isotropic_coupling_MHz": {"r²SCAN": 18.5, "LAK": 16.7, "HSE06": 15.4}, "principal_values_MHz": {"r²SCAN": [17.9, 18.1, 19.5], "LAK": [16.1, 16.3, 17.8], "HSE06": [14.7, 14.9, 16.6]}}, {"nucleus": "¹¹⁵In of atom 13", "neighbours": "O at 2.15, 2.17, 2.23 and 2.25 Å; nearest metal Ga at 2.96 Å", "from_the_defect_Å": 3.87, "in_the_perfect_film": "O at 2.02, 2.07, 2.09 and 2.18 Å; nearest metal Ga at 3.34 Å", "moved_from_there_Å": 0.39, "spin_in_s,_p_and_d": {"r²SCAN": "0.204 0.050 -0.003", "LAK": "0.218 0.053 -0.007", "HSE06": "0.255 0.050 0.001"}, "isotropic_coupling_MHz": {"r²SCAN": 6598, "LAK": 6812, "HSE06": 7473}, "principal_values_MHz": {"r²SCAN": [6547, 6549, 6697], "LAK": [6752, 6757, 6925], "HSE06": [7417, 7420, 7581]}}, {"nucleus": "¹⁷O of atom 142", "neighbours_(and_how_many_O_each_metal_has)": "Ga at 1.89 Å (4 O), Zn at 1.99 Å (4 O), Zn at 2.12 Å (4 O), In at 2.25 Å (4 O)", "from_the_defect_Å": 5.79, "in_the_perfect_film": "Ga at 1.91 Å (4 O), Zn at 2.06 Å (4 O), In at 2.18 Å (4 O), Zn at 2.25 Å (4 O)", "moved_from_there_Å": 0.21, "spin_in_s,_p_and_d": {"r²SCAN": "0.016 0.054 0.000", "LAK": "0.016 0.061 0.000", "HSE06": "0.018 0.056 0.000"}, "isotropic_coupling_MHz": {"r²SCAN": -147, "LAK": -150, "HSE06": -166}, "principal_values_MHz": {"r²SCAN": [-137, -137, -168], "LAK": [-139, -139, -170], "HSE06": [-154, -155, -190]}}, {"nucleus": "¹⁷O of atom 74", "neighbours_(and_how_many_O_each_metal_has)": "Ga at 1.93 Å (3 O), In at 2.18 Å (6 O), In at 2.18 Å (5 O), In at 2.23 Å (4 O)", "from_the_defect_Å": 2.77, "in_the_perfect_film": "In at 2.02 Å (4 O), In at 2.09 Å (6 O), In at 2.21 Å (5 O)", "moved_from_there_Å": 0.55, "spin_in_s,_p_and_d": {"r²SCAN": "0.009 0.034 0.000", "LAK": "0.009 0.040 0.000", "HSE06": "0.010 0.034 0.000"}, "isotropic_coupling_MHz": {"r²SCAN": -82, "LAK": -87, "HSE06": -92}, "principal_values_MHz": {"r²SCAN": [-75, -75, -95], "LAK": [-80, -80, -101], "HSE06": [-85, -85, -106]}}, {"nucleus": "¹¹⁵In of atom 4", "neighbours": "O at 2.02, 2.07, 2.14, 2.18 and 2.28 Å; nearest metal Zn at 3.03 Å", "from_the_defect_Å": 2.74, "in_the_perfect_film": "O at 2.05, 2.11, 2.14, 2.17 and 2.30 Å; nearest metal Zn at 3.07 Å", "moved_from_there_Å": 0.58, "spin_in_s,_p_and_d": {"r²SCAN": "0.007 0.003 0.001", "LAK": "0.007 0.003 0.001", "HSE06": "0.007 0.003 0.001"}, "isotropic_coupling_MHz": {"r²SCAN": 232, "LAK": 191, "HSE06": 205}, "principal_values_MHz": {"r²SCAN": [228, 229, 238], "LAK": [188, 188, 198], "HSE06": [200, 201, 212]}}, {"nucleus": "⁶⁷Zn of atom 60", "neighbours": "O at 1.89, 1.99, 2.01 and 2.02 Å; nearest metal Zn at 2.86 Å", "from_the_defect_Å": 6.54, "in_the_perfect_film": "O at 1.89, 2.00, 2.02 and 2.06 Å; nearest metal Zn at 2.88 Å", "moved_from_there_Å": 0.06, "spin_in_s,_p_and_d": {"r²SCAN": "0.007 0.004 0.000", "LAK": "0.007 0.004 0.000", "HSE06": "0.007 0.004 0.000"}, "isotropic_coupling_MHz": {"r²SCAN": 32.3, "LAK": 30.3, "HSE06": 30.1}, "principal_values_MHz": {"r²SCAN": [31.4, 31.7, 33.9], "LAK": [29.4, 29.6, 31.9], "HSE06": [29.2, 29.4, 31.7]}}, {"nucleus": "¹¹⁵In of atom 5", "neighbours": "O at 2.05, 2.05, 2.06, 2.18 and 2.34 Å; nearest metal Ga at 3.10 Å", "from_the_defect_Å": 2.48, "in_the_perfect_film": "O at 2.06, 2.10, 2.11, 2.19 and 2.21 Å; nearest metal Ga at 3.01 Å", "moved_from_there_Å": 0.42, "spin_in_s,_p_and_d": {"r²SCAN": "0.004 0.002 0.001", "LAK": "0.003 0.002 0.001", "HSE06": "0.004 0.002 0.001"}, "isotropic_coupling_MHz": {"r²SCAN": 117, "LAK": 97, "HSE06": 106}, "principal_values_MHz": {"r²SCAN": [115, 115, 122], "LAK": [94, 94, 102], "HSE06": [103, 103, 112]}}], "ESR_pattern's_standard_deviation_mT": {"whole": {"r²SCAN": 677.9, "LAK": 699.5, "HSE06": 767.3}, "without_the_nucleus_that_adds_most": {"r²SCAN": 34.9, "LAK": 27.8, "HSE06": 28.5}}, "run_times": ["r²SCAN single point with spin, and hyperfine couplings, in VASP (168 atoms): 1,648 s on 16 vCPUs (Intel Xeon).", "LAK single point with spin, and hyperfine couplings, in VASP (168 atoms): 2,372 s on 16 vCPUs (AMD EPYC).", "HSE06 single point with spin, and hyperfine couplings, in VASP (168 atoms): 3,389 s on 32 vCPUs (Intel Xeon)."]}